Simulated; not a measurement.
{"title": "SnH₂* → SnH* + H*, bridging neighbouring atoms of two dimers in one row (Si and Si) on Si₀.₅Ge₀.₅(001)-2×1, strained to the lattice of Si (−2.0%)", "sort": "decomposition of an adsorbed fragment", "process": "epitaxy on Si₀.₅Ge₀.₅ from the vapour, or its doping, pretreatment or contamination", "equation": "SnH₂* → SnH* + H*", "surface": "Si₀.₅Ge₀.₅(001)-2×1, strained to the lattice of Si (−2.0%): rows of dimers, eight to a cell. It is clean but for the reacting site. The site is neighbouring atoms of two dimers in one row (Si and Si), which the group bridges. In the equation, * marks a group on the surface.", "series": [{"series": "decomposition of an adsorbed fragment, as the reaction changes (crystal: Si₀.₅Ge₀.₅; face: (001)-2×1; cover of the other sites: none; strain: that of growth on Si; bridging neighbouring atoms of two dimers in one row (Si and Si))", "what_changes": "the reaction", "here": "SnH₂* → SnH* + H*"}, {"series": "decomposition of an adsorbed fragment, as the crystal changes (reaction: SnH₂* → SnH* + H*; face: (001)-2×1; cover of the other sites: none; strain: that of growth on Si; bridging neighbouring atoms of two dimers in one row (Si and Si))", "what_changes": "the crystal", "here": "Si₀.₅Ge₀.₅"}, {"series": "decomposition of an adsorbed fragment, as the site changes (reaction: SnH₂* → SnH* + H*; crystal: Si₀.₅Ge₀.₅; face: (001)-2×1; cover of the other sites: none; strain: that of growth on Si)", "what_changes": "the site", "here": "bridging neighbouring atoms of two dimers in one row (Si and Si)"}], "method": {"slab": "The slab has 7 atomic layers, and was built, before its strain, at the weighted mean of the r²SCAN+rVV10 lattice constants of Si and Ge. Its atoms are in one fixed random arrangement, apart from the site's, and other arrangements would give other values. Its lowest two layers are held, as is the underside's ending of H. The top's reconstruction and cover were chosen, and weren't tested against others. For this record DFT relaxed all but the 64 held atoms of the slab's 147 (SnGe₅₆Si₅₆H₃₄), in a periodic cell of 15.37 by 15.37 Å at 90° (2.36 nm²) that is 25 Å high.", "dft": "Plane-wave PAW DFT in our DFT code, with a cutoff of 510 eV (around which the plane waves fade out), the single k-point (0.25, 0.25), Gaussian smearing of 0.02 eV and a dipole correction. Structures were converged on r²SCAN+rVV10's own forces, to 0.03 eV/Å unless a doubt says otherwise, by our optimiser, in which a learned potential only chooses the next point. Each energy is then a single point with a search for lower electronic states, magnetic ones included. The values in HSE06-D3(BJ), rev-vdW-DF2 and RPBE are such single points on r²SCAN+rVV10's structures, and not those methods' own minima or saddles. RPBE has no dispersion term, so can put a state that dispersion binds, as it does a large adsorbed molecule, far too high.", "search": "Paths were searched with the potential PET-MAD (PET-MAD-S 1.6, learned from r²SCAN without spin), with D3(BJ) added. From 4 choices of reacting atoms it relaxed 98 poses with the bonds half made, tried to climb from 5 of them to saddles, and drove the bonds from 10 other starts, and found 15 paths, repeats included. The choices were of these sorts: the group's H moves to a surface Ge atom that is bonded to its site; the group's H moves to a surface Ge atom that is three or more bonds from its site; the group's H moves to a surface Si atom that is three or more bonds from its site. 5 of the lowest paths were then tried in DFT. The record gives one that runs downhill from the gas if there is one, and otherwise the lowest, preferring those without side reactions. Each saddle has a negative curvature in DFT, and was followed down on both sides. A lower path, or another reaction altogether, may exist.", "zero_point_terms": "They are harmonic, from the vibrations of 8 atoms at and around the reacting bonds, with all the others held. Each is for r²SCAN+rVV10's own states, and needn't suit a method whose value is between others.", "warnings": "The optimiser's points go through the program's interface for dynamics, which can warn of a trajectory's energy whenever the search jumps to an unrelated structure. A real change of electronic state at a given structure shows against its single point, and is then listed as a doubt."}, "known_errors": ["This sort of step missed our check against measurements. Against a barrier that we estimated from the measured lifetime of SiH₃ on Si(001) and an assumed prefactor, with zero-point terms added and the lowest of our mechanisms, r²SCAN+rVV10 was 0.34 eV too low (36% of its size). On the same structures the error was 0.34 eV (37%) in HSE06-D3(BJ), 0.53 eV (56%) in rev-vdW-DF2, 0.40 eV (43%) in RPBE.", "In 94 random steps of this kind, a second search with two to four times the tries found a path more than 0.1 eV lower, or one with no barrier, in 6, where barriers averaged 1.0 eV. Six slower ones hadn't ended, and neither search can find a mechanism that wasn't among its routes.", "On our structures, mostly of non-metals, VASP's single points repeated 133 of r²SCAN+rVV10's barriers to 0.008 eV on average (1% of their mean size), and 159 reaction energies to 0.012 eV (1%). A finer k-mesh moved such values by under 0.01 eV on average (under 1%), and by 0.17 eV at most.", "Energies are electronic ones, extrapolated to no smearing, with no zero-point, thermal or entropy terms and no spin–orbit coupling. They hold for this slab and coverage, and the slab's size wasn't varied for this case."], "doubts": ["Some of these results are doubtful; see the notes after them."], "reacting_bonds": {"site_and_mechanism": "the group's H moves to a surface Ge atom that is bonded to its site", "bonds_to_form": ["H147–Ge16"], "bonds_to_break": ["Sn145–H147"]}, "outcome": "One saddle was found on the path.", "values": [{"quantity": "barrier", "definition": "The energy of the saddle less that of the surface before the step.", "eV": {"r²SCAN+rVV10": 0.55, "HSE06-D3(BJ)": 0.63, "rev-vdW-DF2": 0.51, "RPBE": 0.57}, "agreement": "The slab's 3 methods with dispersion span 0.12 eV, or 22% of r²SCAN+rVV10's value.", "zero_point_term_to_add_eV": {"r²SCAN+rVV10": -0.06}}, {"quantity": "reverse barrier", "definition": "The energy of the saddle less that of the path's end.", "eV": {"r²SCAN+rVV10": 0.74, "HSE06-D3(BJ)": 0.71, "rev-vdW-DF2": 0.68, "RPBE": 0.68}, "agreement": "The slab's 3 methods with dispersion span 0.06 eV, or 8% of r²SCAN+rVV10's value.", "zero_point_term_to_add_eV": {"r²SCAN+rVV10": -0.06}}, {"quantity": "reaction energy", "definition": "The energy of the path's end less that of the surface before the step. It's negative where the step releases energy. The product is the minimum in which this path ends, and may not be the lowest.", "eV": {"r²SCAN+rVV10": -0.19, "HSE06-D3(BJ)": -0.08, "rev-vdW-DF2": -0.17, "RPBE": -0.12}, "agreement": "The slab's 3 methods with dispersion agree on the sign, and span 0.11 eV, or 58% of r²SCAN+rVV10's value. RPBE, without dispersion, has the same sign as r²SCAN+rVV10.", "zero_point_term_to_add_eV": {"r²SCAN+rVV10": 0.0}}, {"quantity": "reaction energy to the lowest product found", "definition": "The same equation's energy, to the lowest product of a separate search over sites and conformers, which a learned potential proposed and DFT relaxed. No path to that product was calculated. This case's series take this value. Its route or site, before it relaxed: the group's H moves to a surface Ge atom that is bonded to its site. In it Ge16 is bonded to H147, Ge28, Ge32 and Si15; Sn145 is bonded to H146, Si15, Si11 and Si27; H147 is bonded to Ge16.", "eV": {"r²SCAN+rVV10": -0.59, "HSE06-D3(BJ)": -0.51, "rev-vdW-DF2": -0.51, "RPBE": -0.37}, "agreement": "The slab's 3 methods with dispersion agree on the sign, and span 0.08 eV, or 14% of r²SCAN+rVV10's value. RPBE, without dispersion, has the same sign as r²SCAN+rVV10."}], "rate_constants": {"about": "log₁₀ of rates in s⁻¹ over one saddle at one site, by harmonic transition-state theory. Each takes its method's energies, and r²SCAN+rVV10's quantum vibrations of the atoms that the zero-point terms cover, with those under 50 cm⁻¹ raised to that. The spread is that of the methods with dispersion. It isn't the whole error, since tunnelling, other paths, anharmonic motion and the other atoms' entropy are left out. None is given where a barrier is too low for the theory, or from a molecule that the method binds by under 3kT. They haven't been checked against measurements, and aren't rates of growth or etching.", "tables": [{"of": "From the surface before the step over the saddle.", "rates": [{"celsius": 400, "log10_per_second": {"r²SCAN+rVV10": 8.8, "HSE06-D3(BJ)": 8.2, "rev-vdW-DF2": 9.1, "RPBE": 8.7}, "spread_in_decades": 0.9}, {"celsius": 600, "log10_per_second": {"r²SCAN+rVV10": 9.7, "HSE06-D3(BJ)": 9.2, "rev-vdW-DF2": 10.0, "RPBE": 9.6}, "spread_in_decades": 0.8}, {"celsius": 800, "log10_per_second": {"r²SCAN+rVV10": 10.3, "HSE06-D3(BJ)": 9.9, "rev-vdW-DF2": 10.5, "RPBE": 10.2}, "spread_in_decades": 0.6}, {"celsius": 1000, "log10_per_second": {"r²SCAN+rVV10": 10.7, "HSE06-D3(BJ)": 10.3, "rev-vdW-DF2": 10.8, "RPBE": 10.6}, "spread_in_decades": 0.5}]}, {"of": "Backwards from the path's end over the saddle.", "rates": [{"celsius": 400, "log10_per_second": {"r²SCAN+rVV10": 7.4, "HSE06-D3(BJ)": 7.6, "rev-vdW-DF2": 7.9, "RPBE": 7.8}, "spread_in_decades": 0.5}, {"celsius": 600, "log10_per_second": {"r²SCAN+rVV10": 8.6, "HSE06-D3(BJ)": 8.8, "rev-vdW-DF2": 9.0, "RPBE": 8.9}, "spread_in_decades": 0.4}, {"celsius": 800, "log10_per_second": {"r²SCAN+rVV10": 9.4, "HSE06-D3(BJ)": 9.5, "rev-vdW-DF2": 9.7, "RPBE": 9.6}, "spread_in_decades": 0.3}, {"celsius": 1000, "log10_per_second": {"r²SCAN+rVV10": 9.9, "HSE06-D3(BJ)": 10.0, "rev-vdW-DF2": 10.1, "RPBE": 10.1}, "spread_in_decades": 0.2}]}]}, "notes": ["Some of this surface's bare mixed dimers have Si up, as a row's tilts were started alternating. ", "HSE06-D3(BJ)'s values are less sure, since the program warned of the surface before the step, the saddle and the path's end (dispersion reference change)."], "states": {"about": "All of these are r²SCAN+rVV10's, unless a key names another method. An atom's number is its place in the cell, and a bonded neighbour is any atom within about 1.3 times the sum of the covalent radii, which at a saddle can be a mere contact. Energies count from the surface before the step, with any arriving gas far away. An imaginary wavenumber is from DFT's curvature along a direction that the optimiser's model gave, so its size is a lower limit. Stiff vibrations are the harmonic ones above 1300 cm⁻¹, of the atoms around the reacting bonds alone. Bader's charges are left out where their basins were doubtful, and on a slab with covalent bonds between like atoms, where their signs can mislead. Löwdin's are on another scale, and are too positive by the electrons that their orbitals miss, as their mean shows. A slab's gap and edges are those of the whole thin slab at its k-points, surface states and underside included, so they aren't the material's own. Those points omit Γ, so they can overstate even the slab's gap, and serve only to compare states. The dipole is the whole cell's, and is positive where its positive end is on top.", "in_order": [{"state": "the surface before the step", "is": "a minimum", "energy_eV": 0.0, "lengths_Å": {"H147–Ge16": 4.96, "Sn145–H147": 1.72}, "stiff_vibrations_per_cm": [1838, 1863], "bonded_neighbours_Å": {"Ge16": "Ge28 2.38, Ge32 2.40, Si15 2.42", "Sn145": "H147 1.72, H146 1.73, Si11 2.64, Si15 2.67", "H147": "Sn145 1.72"}, "loewdin_charges_e": {"Ge16": 0.21, "Sn145": 0.44, "H147": -0.08, "mean of all atoms": 0.03}, "gap_eV": {"r²SCAN+rVV10": 0.79, "HSE06-D3(BJ)": 1.17}, "band_edges_from_the_vacuum_eV": {"r²SCAN+rVV10": {"highest_filled": -5.17, "lowest_empty": -4.38}, "HSE06-D3(BJ)": {"highest_filled": -5.31, "lowest_empty": -4.14}}, "dipole_e_Å": -0.11}, {"state": "the path's start", "is": "a minimum", "energy_eV": 0.0, "lengths_Å": {"H147–Ge16": 4.98, "Sn145–H147": 1.72}}, {"state": "the saddle", "is": "a saddle", "energy_eV": 0.55, "lengths_Å": {"H147–Ge16": 2.13, "Sn145–H147": 1.88}, "angles_deg": {"Sn145–H147–Ge16": 112}, "imaginary_wavenumber_per_cm": 253, "stiff_vibrations_per_cm": [1786], "bonded_neighbours_Å": {"Ge16": "Ge28 2.42, Ge32 2.45, Si15 2.42", "Sn145": "H146 1.73, H147 1.88, Si15 2.62, Si11 2.73", "H147": "Sn145 1.88"}, "loewdin_charges_e": {"Ge16": 0.18, "Sn145": 0.46, "H147": -0.11, "mean of all atoms": 0.03}, "gap_eV": {"r²SCAN+rVV10": 0.84, "HSE06-D3(BJ)": 1.22}, "dipole_e_Å": -0.06}, {"state": "the path's end", "is": "a minimum", "energy_eV": -0.19, "lengths_Å": {"H147–Ge16": 1.54, "Sn145–H147": 3.81}, "stiff_vibrations_per_cm": [1735, 2057], "bonded_neighbours_Å": {"Ge16": "H147 1.54, Ge28 2.42, Ge32 2.43, Si15 2.45", "Sn145": "H146 1.76, Si15 2.64, Si11 2.66, Si27 3.20", "H147": "Ge16 1.54"}, "loewdin_charges_e": {"Ge16": 0.09, "Sn145": 0.38, "H147": -0.01, "mean of all atoms": 0.03}, "gap_eV": {"r²SCAN+rVV10": 0.64, "HSE06-D3(BJ)": 0.95}, "dipole_e_Å": -0.06}]}, "structures": {"about": "Positions in Å of the reacting groups and the atoms that hold them, with the vacuum along +z. The slab is periodic in its plane, so two bonded atoms may be printed a cell apart. The minima and saddles are r²SCAN+rVV10's.", "the path's start": "Si11 8.48 7.91 15.31; Si15 8.33 11.41 15.27; Ge16 10.71 11.51 14.81; Si27 7.90 9.62 13.82; Ge28 11.51 9.41 13.99; Ge32 11.45 13.63 14.00; Sn145 7.53 9.63 17.08; H146 5.81 9.78 17.11; H147 8.10 9.79 18.69", "the saddle": "Si11 8.65 7.94 15.28; Si15 8.26 11.50 15.14; Ge16 10.68 11.44 14.98; Si27 7.85 9.62 13.84; Ge28 11.49 9.41 13.93; Ge32 11.45 13.59 14.07; Sn145 8.72 9.91 17.17; H146 8.52 10.20 18.87; H147 10.49 10.44 16.85", "the path's end": "Si11 8.59 7.80 15.14; Si15 8.47 11.47 15.19; Ge16 10.93 11.56 15.22; Si27 7.89 9.63 13.85; Ge28 11.49 9.52 14.04; Ge32 11.42 13.59 13.97; Sn145 8.19 9.61 17.04; H146 9.57 9.74 18.11; H147 11.42 11.60 16.67"}, "notes_on_the_results": {"doubts": ["A further relaxation, which began with an unpaired electron on each lone dangling bond, lowered the surface before the step by 0.18 eV in r²SCAN+rVV10, and the values use that form. The way to it wasn't calculated, and any other state with two such bonds may be too high by about as much.", "The program warned of the lowest product in HSE06-D3(BJ) (dispersion reference change)."]}, "run_times": ["relaxations with the learned potential PET-MAD and D3(BJ) (147 atoms): 44 s on 8 vCPUs (Intel Xeon).", "r²SCAN+rVV10 relaxation in our DFT code, with the learned potential PET-MAD choosing the steps, 11 runs (147 to 149 atoms): 83 to 1,507 s each on 16 vCPUs (AMD EPYC, Intel Xeon).", "r²SCAN+rVV10 single point in our DFT code, with a search for lower electronic states, 11 runs (147 atoms): 287 to 943 s each on 16 vCPUs (AMD EPYC, Intel Xeon, Intel Xeon 6975P-C).", "search for the step's paths with the learned potential PET-MAD and D3(BJ) (147 atoms): 1,905 s on 16 vCPUs (AMD EPYC).", "r²SCAN+rVV10 search for saddles and their ends in our DFT code, with the learned potential PET-MAD choosing the steps (147 atoms): 3,938 s on 16 vCPUs (Intel Xeon).", "rev-vdW-DF2 single point in our DFT code, with a search for lower electronic states, 2 runs (147 atoms): 254 to 370 s each on 16 vCPUs (Intel Xeon).", "RPBE single point in our DFT code, with a search for lower electronic states, 2 runs (147 atoms): 127 to 200 s each on 16 vCPUs (Intel Xeon).", "HSE06-D3(BJ) single point in our DFT code, with a search for lower electronic states, 2 runs (147 atoms): 31 to 32 s each on one H100.", "rev-vdW-DF2 single points on 2 structures in our DFT code, with a search for lower electronic states (147 atoms): 342 s on 16 vCPUs (Intel Xeon).", "RPBE single points on 2 structures in our DFT code, with a search for lower electronic states (147 atoms): 215 s on 16 vCPUs (AMD EPYC).", "HSE06-D3(BJ) single points on 2 structures in our DFT code, with a search for lower electronic states (147 atoms): 71 s on one H100.", "r²SCAN+rVV10 force constants by finite differences in our DFT code, 3 runs (147 atoms): 877 to 1,260 s each on 16 vCPUs (AMD EPYC, Intel Xeon).", "search for the lowest product with the learned potential PET-MAD and D3(BJ) (147 atoms): 342 s on 16 vCPUs (AMD EPYC)."]}